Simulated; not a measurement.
{"formula": "SrAl8", "space_group": "I4/mmm", "property": "Bader charges", "method": {"name": "r²SCAN, with Bader's analysis of the density", "program": "our DFT code", "known_error": "In our tests on over 100 crystals, our DFT code's and VASP's mean charges of an element differed by 0.01 e in the median, and by about 0.3 e at most, in perchlorates, where our DFT code's match a calculation with all the electrons."}, "notes": ["A Bader charge is not an oxidation state: in a salt it's usually smaller, and in an alloy it also counts how the atoms share the space.", "Our own script averages the atoms' charges, and gives any maximum of the density on a bond between two like atoms of a non-metal or metalloid to those atoms.", "Electrons between the atoms, as in an electride, count as an atom's unless the density has a maximum there."], "values": {"mean_charges_e": {"Sr": 1.12, "Al": -0.14}, "mean_basin_volumes_Å3": {"Sr": 17.8, "Al": 19.3}}, "structure": {"cell": {"a": 8.97, "c": 4.282}, "sites": [["Sr", "2a", 0, 0, 0], ["Al", "8h", 0.3123, 0.3123, 0], ["Al", "8i", 0.351, 0, 0]], "relaxed_in": "r²SCAN", "starting_structure": "a calculated one from the Alexandria database"}, "ground_state": {"method": "r²SCAN", "program": "our DFT code", "energy_above_hull_meV_per_atom": 202, "magnetic_order": "none"}, "run_times": {"this_property": ["Our DFT code, r²SCAN single point with Bader charges (9 atoms, 648 k-points): 14 s on 4 vCPUs (Intel Xeon)."]}}